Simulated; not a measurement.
{"formula": "RbTlSnS3", "space_group": "Cmcm", "property": "Mössbauer parameters", "of": {"nucleus": "119Sn"}, "method": {"name": "r²SCAN+rVV10", "program": "dft", "known_error": "In our tests its isomer shifts missed 27 measured ones by 0.12 mm/s on average, and its splittings were typically a quarter off, and too large for tin(II)."}, "notes": ["The parameters are for atoms at rest. Velocities are for the γ ray of 23.87 keV. The splitting has the sign of eQVzz, for the excited level's tabulated quadrupole moment Q of −132 mb (Stone, IAEA, INDC(NDS)-0833, 2021).", "The isomer shift is against CaSnO₃ or SnO₂, from the density at the nucleus by a straight line that is fitted to the measured shifts of 27 sites. How well it ranks similar crystals hasn't been tested.", "Spin–orbit coupling is left out, which can move the gradients at and beside Tl and Sn. In our tests it moved some heavy elements' by next to nothing, and Bi's in Bi₂Se₃ by over half.", "The remaining notes are on the crystal's structure and ground state.", "The gap in r²SCAN+rVV10 is typically 20 to 30% too narrow, by our tests."], "structure": {"cell": {"a": 3.916, "b": 23.091, "c": 7.584}, "sites": [["Rb", "4c", 0, 0.168, 0.25], ["Tl", "4c", 0, 0.9964, 0.25], ["Sn", "4c", 0, 0.3567, 0.25], ["S", "4c", 0, 0.7891, 0.25], ["S", "8f", 0, 0.4151, 0.502]], "relaxed_in": "r²SCAN+rVV10", "starting_structure": "a calculated one, made by putting other elements into a structure from the Materials Project or the Crystallography Open Database and relaxing it with the learned potential PET-OMat"}, "values": {"sites": {"Sn": {"isomer_shift_mm_per_s": 1.36, "quadrupole_splitting_mm_per_s": 1.3, "Vzz_1e21_V_per_m2": -14.7, "asymmetry": 0.66, "Vzz_axis": "along c"}}}, "ground_state": {"method": "r²SCAN+rVV10", "program": "dft", "energy_above_hull_meV_per_atom": 21, "magnetic_order": "none"}, "notes_on_the_results": {"notes": ["By Löwdin's projections, Sn's valence shell holds 1.17 s and 2.01 p electrons, of which the p orbital along the axis of Vzz holds 0.71 electrons, and the two across it 0.65 each on average. These counts move charge from anions to cations, so they compare only between sites with like neighbours, and to about 0.03 electron. In our tests an imbalance of under 0.2 electron followed the gradient poorly. In a few test crystals an s electron was worth about +3.6 mm/s of shift, and a p electron −0.4.", "The remaining notes are on the crystal's structure and ground state.", "The crystal's relaxation began in space group C2/m with 12 atoms in the primitive cell, and ended within 0.03 Å of the higher symmetry of space group Cmcm."]}, "run_times": {"this_property": ["r²SCAN+rVV10 single point with electric field gradients (12 atoms, 120 k-points): 14 s on 16 vCPUs (Intel Xeon).", "r²SCAN+rVV10 single point (12 atoms, 120 k-points): 18 s on 16 vCPUs (Intel Xeon).", "Together these used 8.5 vCPU-minutes."]}}